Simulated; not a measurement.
{"formula": "PtAsTe4", "space_group": "C2/m", "property": "Bader charges", "method": {"name": "r²SCAN+rVV10, with Bader's analysis of the density", "program": "our DFT code", "known_error": "In our tests on over 100 crystals, our DFT code's and VASP's mean charges of an element differed by 0.01 e in the median, and by about 0.3 e at most, in perchlorates, where our DFT code's match a calculation with all the electrons."}, "notes": ["A Bader charge is not an oxidation state: in a salt it's usually smaller, and in an alloy it also counts how the atoms share the space.", "Our own script averages the atoms' charges, and gives any maximum of the density on a bond between two like atoms of a non-metal or metalloid to those atoms.", "Electrons between the atoms, as in an electride, count as an atom's unless the density has a maximum there.", "The values leave out spin–orbit coupling."], "structure": {"cell": {"a": 13.117, "b": 4.089, "c": 6.943, "beta": 122.54}, "sites": [["Pt", "2a", 0, 0, 0], ["As", "2d", 0, 0.5, 0.5], ["Te", "4i", 0.1442, 0, 0.8254], ["Te", "4i", 0.3687, 0, 0.716]], "relaxed_in": "r²SCAN+rVV10", "starting_structure": "a calculated one from the Alexandria database"}, "values": {"mean_charges_e": {"Pt": -0.41, "As": 0.06, "Te": 0.09}, "mean_basin_volumes_Å3": {"Pt": 21.2, "As": 20.4, "Te": 28.8}}, "ground_state": {"method": "r²SCAN+rVV10", "program": "our DFT code", "energy_above_hull_meV_per_atom": 85, "magnetic_order": "none"}, "run_times": {"this_property": ["Our DFT code, r²SCAN+rVV10 single point with Bader charges (6 atoms, 540 k-points): 11 s on 16 vCPUs (AMD EPYC)."]}}